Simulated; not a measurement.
{"material": "amorphous SiO₂/largely crystalline HfO₂ with an oxide layer of 50% Ba and 50% Sc", "family": "dipole layers between amorphous silica and largely crystalline hafnia", "design": {"dopant": "Sc", "codopant": "Ba", "share": 50}, "added_cations_1e14_per_cm2": {"Ba": 3.63, "Sc": 3.63}, "method": "Learned potentials made this structure. NEP89 quenched the two films, and PET-MAD relaxed them, and then, with every mass set to 25 u, melted the middle of the stack at 5000 K, held it at 3200 K for 4.5 ps, cooled it to 1400 K in 9 ps and then to 100 K, and relaxed it. r²SCAN at 500 eV (PAW, Γ point, dipole correction) then relaxed it for up to 12 steps, towards 0.12 eV/Å. Atoms tagged 0 stayed where the potentials put them, and those tagged 2 moved as one body. The undoped stacks' and crystalline oxides' values were calculated beforehand in the DFT code, with the same PAW files. A threshold shift is the vacuum step of a blank, which is the same stack with a layer of HfO₂, less this stack's.", "check_against_measurements": "This method missed its check: for six elements, differences between mean shifts were 0.32 V off, where 0.25 was allowed and predicting no change gives 0.44. That supports a large change's direction, and not its size. The other quantities are unchecked. No measured shift was compared for Ba. Measured with Sc alone, in other stacks: −0.05 V for a whole film of its oxide, with fixed charge taken out (Adachi et al., ECS Transactions 11(4), 157, 2007).", "limits": "There is no silicon channel, gate metal or fixed charge, and the layer was put at the interface by hand. The potentials have no explicit long-range electrostatics. PET-MAD's energies favour large dipoles more than r²SCAN's do, so it probably exaggerates differences between layers. The slab's free faces can set its gap. The melt's height is fixed by an assumed volume for each oxide, which the added thickness mostly repeats.", "note": "This is one small glass. Its step scatters from glass to glass by 0.6 to 1.2 V, depending on the layer, so only the mean of many is a prediction. A state's shares are as the DFT code divides it among the atoms, and another division would give other shares.", "zero_of_the_shifts": "The blank only adds HfO₂ to HfO₂, which should shift nothing, yet its vacuum step lies 0.26 ± 0.05 V from that of the stack with no layer, for an unknown cause. So the zero of these shifts is unsure by about that much, and those from the blank were mostly more negative than the measured ones.", "threshold_shift_of_all_cells_V": {"mean": -0.88, "standard_error": 0.081, "cells": 128, "mean_from_the_stack_with_no_layer": -0.615}, "r2SCAN": {"vacuum_step_hafnia_less_silica_eV": -1.443, "slab_gap_eV": 3.418, "highest_filled_state_shares": {"Si": 0.03, "O": 0.93, "Hf": 0.0, "Ba": 0.05, "Sc": 0.0}, "lowest_empty_state_shares": {"Si": 0.0, "O": 0.4, "Hf": 0.59, "Ba": 0.0, "Sc": 0.0}, "threshold_shift_V": -0.173, "largest_force_left_eV_per_angstrom": 0.441, "dopants": {"Ba": {"effective_coordination_number": 5.46, "oxygen_bond_angstrom": 2.701, "share_of_its_oxygens_on_Si": 0.5, "share_of_its_oxygens_on_Hf": 0.55}, "Sc": {"effective_coordination_number": 4.86, "oxygen_bond_angstrom": 2.064, "share_of_its_oxygens_on_Si": 0.47, "share_of_its_oxygens_on_Hf": 0.58}}, "Si_O_Si_bridges": 42, "oxygens_on_one_Si": 12, "O_O_bonds": 0}, "structure_from_the_learned_potentials": {"cell_angstrom": [10.5, 10.5, 29.0], "elements": "Si O Si O O O O O O Si O O O O Si Si O Si O Si O O O O Si O Si Si O O Si O O Si Si Si O O O Si O Si O O O Si Si Si Si O O O O O O O O O O O Si Si O O Si O O Si O O O O Hf O O O O O O O O O O O Hf Hf Hf O Hf O O O O O Hf Hf O O Hf O Hf O O O Hf O O O O Hf Hf O O Hf O O O O Hf Hf O O Hf Hf O O Hf O O Hf O O O Hf Hf O O O Hf O Hf O Hf O Ba Ba Sc O O Sc Sc Ba Ba O Sc O O O O O O O", "tags": "111010101100101011100001100001100000100110101101111001101110001000011100111121222112111212221112212122221211222122212111211211122111122112212222111111111111111111", "positions_angstrom": [[4.783, 9.838, 11.452], [0.033, 1.271, 10.478], [3.893, 9.044, 14.203], [9.895, 1.526, 6.082], [6.004, 6.009, 15.429], [2.95, 8.216, 5.36], [3.733, 9.397, 12.591], [3.954, 6.67, 8.784], [3.55, 5.773, 14.346], [10.189, 1.232, 12.078], [7.539, 0.433, 5.313], [5.524, 9.154, 5.284], [4.975, 8.31, 17.427], [8.316, 4.594, 7.725], [7.844, 10.164, 11.501], [4.426, 3.384, 8.607], [10.464, 2.413, 13.147], [7.135, 4.976, 8.794], [2.197, 2.406, 10.283], [0.412, 2.685, 6.625], [1.203, 8.597, 7.271], [1.874, 0.763, 8.249], [1.94, 2.366, 6.208], [6.916, 6.553, 8.866], [10.375, 8.78, 12.604], [10.326, 4.081, 6.06], [7.068, 9.426, 5.755], [8.041, 10.284, 8.354], [0.317, 2.795, 8.254], [5.017, 8.764, 10.223], [10.286, 3.925, 13.983], [9.375, 7.399, 7.305], [2.1, 6.208, 6.854], [9.219, 7.242, 5.688], [4.06, 9.236, 6.014], [2.875, 1.327, 7.059], [8.939, 4.658, 13.555], [3.12, 4.274, 8.279], [8.546, 5.795, 5.362], [5.116, 6.269, 14.096], [6.331, 9.994, 12.061], [1.636, 7.568, 6.081], [8.854, 8.934, 11.936], [5.764, 4.244, 8.254], [7.495, 4.44, 10.294], [3.596, 2.214, 11.076], [8.265, 1.59, 6.19], [4.017, 8.261, 9.017], [1.365, 7.629, 10.206], [4.635, 3.108, 10.204], [7.696, 10.148, 9.909], [0.289, 7.352, 5.155], [3.415, 0.221, 6.015], [1.039, 7.807, 11.818], [2.566, 8.608, 9.744], [9.588, 9.929, 8.019], [5.71, 5.615, 12.787], [4.221, 0.715, 10.864], [8.535, 1.014, 12.082], [7.849, 1.303, 7.769], [10.303, 8.498, 8.068], [2.657, 5.803, 8.328], [1.614, 6.145, 9.583], [7.112, 9.356, 7.387], [8.732, 4.411, 6.181], [4.313, 8.902, 7.565], [8.168, 8.371, 5.153], [1.075, 1.79, 9.295], [0.355, 10.347, 12.69], [10.445, 8.129, 9.625], [4.19, 2.051, 7.705], [7.878, 3.098, 5.689], [2.521, 9.978, 19.302], [6.425, 9.912, 18.723], [2.585, 1.636, 18.272], [4.206, 0.341, 20.201], [0.751, 4.179, 23.846], [4.564, 2.969, 19.652], [4.253, 4.179, 23.846], [0.752, 9.428, 23.846], [9.504, 1.77, 21.837], [2.499, 8.384, 14.788], [3.574, 2.678, 12.586], [7.753, 9.427, 23.845], [8.535, 9.729, 17.955], [2.528, 6.528, 19.61], [5.715, 8.178, 19.388], [4.254, 9.427, 23.846], [1.472, 8.157, 16.924], [6.004, 9.745, 22.026], [6.001, 1.772, 21.837], [9.504, 9.744, 22.025], [9.899, 5.677, 17.89], [2.434, 9.819, 17.293], [1.059, 4.811, 17.039], [2.502, 8.277, 23.417], [4.25, 6.987, 23.784], [2.714, 6.516, 17.501], [9.504, 3.028, 23.419], [0.286, 3.125, 19.627], [4.253, 5.612, 22.316], [7.755, 4.178, 23.847], [7.755, 6.986, 23.787], [4.254, 1.738, 23.793], [9.386, 6.504, 19.64], [2.503, 4.496, 22.028], [7.817, 5.455, 20.233], [3.775, 8.27, 19.781], [9.504, 4.492, 22.024], [6.003, 3.027, 23.42], [9.504, 8.276, 23.417], [7.279, 2.992, 19.375], [0.753, 6.986, 23.79], [4.254, 0.365, 22.321], [2.497, 7.023, 21.832], [2.32, 4.396, 18.687], [0.754, 1.737, 23.792], [7.504, 9.554, 16.316], [4.072, 2.88, 17.212], [9.094, 2.131, 19.722], [2.505, 1.775, 21.838], [9.327, 1.086, 18.041], [5.932, 4.619, 19.522], [2.503, 3.029, 23.421], [1.062, 0.528, 20.181], [10.141, 8.955, 16.915], [2.196, 2.688, 19.86], [6.004, 4.495, 22.028], [6.004, 7.02, 21.834], [5.907, 1.33, 19.579], [8.388, 8.14, 19.176], [0.741, 5.884, 20.274], [5.375, 1.379, 17.581], [7.754, 0.362, 22.319], [0.753, 5.614, 22.316], [6.203, 6.462, 18.551], [4.288, 5.653, 20.245], [7.753, 1.736, 23.788], [0.755, 0.365, 22.32], [5.135, 4.478, 17.663], [7.755, 5.612, 22.317], [9.506, 7.02, 21.834], [6.003, 8.277, 23.416], [2.504, 9.748, 22.029], [7.213, 6.878, 11.143], [6.817, 3.375, 12.377], [4.845, 6.367, 16.999], [2.305, 3.421, 16.139], [4.416, 10.264, 15.062], [3.22, 3.712, 14.267], [1.57, 6.665, 13.969], [0.75, 1.137, 16.26], [8.581, 6.727, 15.619], [5.058, 7.901, 14.079], [5.606, 10.047, 16.66], [0.87, 6.394, 15.778], [10.287, 7.914, 13.92], [4.666, 3.034, 15.319], [10.313, 3.702, 15.627], [1.33, 8.185, 19.004], [1.2, 4.683, 13.591], [7.827, 0.606, 20.261]]}, "structure_after_r2SCAN": {"cell_angstrom": [10.5, 10.5, 29.0], "elements": "Si O Si O O O O O O Si O O O O Si Si O Si O Si O O O O Si O Si Si O O Si O O Si Si Si O O O Si O Si O O O Si Si Si Si O O O O O O O O O O O Si Si O O Si O O Si O O O O Hf O O O O O O O O O O O Hf Hf Hf O Hf O O O O O Hf Hf O O Hf O Hf O O O Hf O O O O Hf Hf O O Hf O O O O Hf Hf O O Hf Hf O O Hf O O Hf O O O Hf Hf O O O Hf O Hf O Hf O Ba Ba Sc O O Sc Sc Ba Ba O Sc O O O O O O O", "tags": "111010101100101011100001100001100000100110101101111001101110001000011100111121222112111212221112212122221211222122212111211211122111122112212222111111111111111111", "positions_angstrom": [[4.808, 9.86, 11.318], [0.064, 1.096, 10.415], [3.956, 8.74, 13.836], [9.895, 1.526, 6.082], [6.225, 6.124, 14.866], [2.95, 8.216, 5.36], [3.698, 9.588, 12.457], [3.954, 6.67, 8.784], [3.682, 5.615, 14.682], [10.272, 0.988, 12.015], [7.539, 0.433, 5.313], [5.524, 9.154, 5.284], [5.346, 7.767, 17.187], [8.316, 4.594, 7.725], [7.857, 10.0, 11.486], [4.426, 3.384, 8.607], [10.644, 2.158, 13.039], [7.152, 4.918, 8.831], [2.176, 2.381, 10.244], [0.412, 2.685, 6.625], [1.203, 8.597, 7.271], [1.874, 0.763, 8.249], [1.94, 2.366, 6.208], [6.931, 6.498, 8.958], [10.327, 8.526, 12.57], [10.326, 4.081, 6.06], [7.068, 9.426, 5.755], [8.041, 10.284, 8.354], [0.317, 2.795, 8.254], [5.047, 8.692, 10.182], [10.606, 3.634, 13.898], [9.375, 7.399, 7.305], [2.1, 6.208, 6.854], [9.219, 7.242, 5.688], [4.06, 9.236, 6.014], [2.875, 1.327, 7.059], [9.206, 4.369, 13.638], [3.12, 4.274, 8.279], [8.546, 5.795, 5.362], [5.007, 5.995, 13.808], [6.324, 9.954, 12.014], [1.636, 7.568, 6.081], [8.781, 8.698, 11.921], [5.764, 4.244, 8.254], [7.468, 4.352, 10.329], [3.597, 2.079, 10.953], [8.265, 1.59, 6.19], [4.003, 8.255, 9.005], [1.362, 7.586, 10.179], [4.582, 3.126, 10.206], [7.709, 10.074, 9.898], [0.289, 7.352, 5.155], [3.415, 0.221, 6.015], [1.028, 7.618, 11.78], [2.562, 8.581, 9.753], [9.588, 9.929, 8.019], [5.131, 4.829, 12.711], [4.308, 0.653, 10.526], [8.616, 0.809, 12.075], [7.849, 1.303, 7.769], [10.303, 8.498, 8.068], [2.657, 5.803, 8.328], [1.596, 6.114, 9.545], [7.112, 9.356, 7.387], [8.732, 4.411, 6.181], [4.313, 8.902, 7.565], [8.168, 8.371, 5.153], [1.058, 1.757, 9.276], [0.355, 10.074, 12.618], [10.46, 8.142, 9.621], [4.19, 2.051, 7.705], [7.878, 3.098, 5.689], [3.023, 9.477, 19.077], [6.726, 9.429, 18.514], [3.213, 1.316, 17.768], [4.638, 0.046, 19.856], [1.268, 3.788, 23.48], [5.1, 2.593, 19.291], [4.77, 3.788, 23.48], [1.269, 9.037, 23.481], [10.021, 1.379, 21.471], [2.58, 8.182, 14.536], [3.507, 2.212, 12.515], [8.27, 9.036, 23.48], [8.867, 9.378, 17.797], [3.031, 6.105, 19.332], [6.23, 7.571, 19.078], [4.771, 9.037, 23.48], [1.8, 7.776, 16.735], [6.52, 9.354, 21.661], [6.518, 1.381, 21.471], [10.021, 9.354, 21.66], [10.293, 5.284, 17.664], [2.902, 9.373, 17.1], [1.507, 4.394, 16.912], [3.019, 7.886, 23.051], [4.766, 6.597, 23.418], [3.049, 6.142, 17.263], [10.021, 2.637, 23.053], [0.855, 2.638, 18.705], [4.77, 5.222, 21.95], [8.272, 3.787, 23.481], [8.272, 6.595, 23.421], [4.771, 1.347, 23.428], [9.866, 6.181, 19.347], [3.02, 4.106, 21.662], [8.31, 5.078, 19.882], [4.296, 7.872, 19.543], [10.021, 4.101, 21.658], [6.52, 2.636, 23.054], [10.021, 7.886, 23.052], [7.801, 2.584, 19.009], [1.27, 6.595, 23.425], [4.771, -0.025, 21.955], [3.014, 6.632, 21.467], [2.904, 4.076, 18.512], [1.271, 1.346, 23.426], [7.887, 9.049, 16.151], [4.678, 2.426, 16.644], [9.638, 1.772, 19.308], [3.022, 1.384, 21.473], [9.68, 0.723, 17.641], [6.464, 4.201, 19.066], [3.02, 2.638, 23.055], [1.573, 0.193, 19.806], [10.504, 8.575, 16.868], [2.811, 2.246, 19.393], [6.521, 4.104, 21.663], [6.521, 6.63, 21.469], [6.4, 0.922, 19.217], [8.677, 7.729, 18.966], [1.221, 5.434, 19.938], [5.984, 0.956, 17.191], [8.271, -0.028, 21.953], [1.27, 5.224, 21.951], [6.768, 5.963, 18.005], [4.917, 5.351, 19.852], [8.27, 1.345, 23.423], [1.272, -0.026, 21.954], [5.66, 4.032, 17.174], [8.272, 5.221, 21.951], [10.023, 6.629, 21.469], [6.52, 7.887, 23.051], [3.021, 9.358, 21.664], [6.847, 6.692, 11.226], [7.08, 3.122, 12.526], [5.121, 5.921, 16.575], [2.868, 3.191, 15.844], [4.881, 9.562, 14.814], [3.637, 3.572, 13.927], [1.615, 6.415, 13.837], [1.209, 0.829, 16.062], [8.799, 6.354, 15.642], [4.726, 7.442, 13.104], [5.986, 9.501, 16.45], [1.116, 6.052, 15.648], [10.298, 7.631, 13.87], [5.183, 2.655, 14.763], [10.805, 3.309, 15.503], [1.768, 7.771, 18.84], [1.463, 4.433, 13.387], [8.375, 0.171, 19.832]]}, "run_times": ["melt and quench of 2 cells with the learned potential PET-MAD, 64 runs (162 atoms): 1,989 to 7,762 s each on 4 vCPUs (AMD EPYC, Intel Xeon).", "r²SCAN relaxation, 128 runs (162 atoms): 109 to 644 s each on 16 vCPUs (AMD EPYC, Intel Xeon).", "HSE06 single point, 4 runs (162 atoms): 524 to 730 s each on 16 vCPUs (AMD EPYC)."]}